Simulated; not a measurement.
{"formula": "MnCo4", "space_group": "I4/m", "property": "plasma frequency and Fermi velocity", "method": {"name": "r²SCAN", "program": "The DFT code and BoltzTraP2 26.3.1", "known_error": "In our tests on 28 metals, its plasma frequencies missed the measured ones by 13% in the median and were mostly too high, most of all in the magnets Fe and FeSn, at 1.7 and 2.6 times the measured."}, "notes": ["BoltzTraP2 interpolated the bands from 537 irreducible k-points. The sums over the Fermi surface are at 300 K, without spin–orbit coupling. The plasma frequency is Drude's, unscreened. All electrons are taken to have one mean free path λ, which isn't calculated. Correlations that make electrons heavier are left out.", "These are the figures of the magnetic order that is given, and can change much with that order.", "The remaining notes are on the crystal's structure and ground state.", "r²SCAN puts the magnetic metals Cr, Fe and Co too low in energy beside many of their compounds, so one that has been made can seem unstable, most of all where that element is among its competing phases.", "r²SCAN can give a metal moments that are too large, or that the real one lacks, and can choose the wrong order."], "structure": {"cell": {"a": 5.549, "c": 3.718}, "sites": [["Mn", "2a", 0, 0, 0], ["Co", "8h", 0.1966, 0.4078, 0]], "relaxed_in": "r²SCAN", "starting_structure": "a calculated one from the Alexandria database"}, "values": {"plasma_frequency_eV": 5.85, "rms_fermi_velocity_1e5_m_per_s": 4.75, "resistivity_times_mean_free_path_1e-16_ohm_m2": 9.09, "lowest_plasma_frequency_eV": 5.53, "highest_plasma_frequency_eV": 6.45, "resistivity_times_mean_free_path_along_best_axis_1e-16_ohm_m2": 6.15, "resistivity_times_mean_free_path_along_worst_axis_1e-16_ohm_m2": 12.0, "spin_polarisation_of_current_percent": 63}, "ground_state": {"method": "r²SCAN", "program": "dft", "energy_above_hull_meV_per_atom": 106, "magnetic_order": "ferromagnetic"}, "notes_on_the_results": {"notes": ["The plasma frequency is 5.53 eV in the ab plane and 6.45 along c, with a root mean square of 5.85.", "The resistivity times λ is 12.0 × 10⁻¹⁶ Ω m² in the ab plane and 6.15 along c, with a harmonic mean of 9.09.", "The mean plasma frequency is 5.28 eV for the majority spin and 2.52 eV for the minority spin, which add in squares. In these sums the two spins have 0.14 and 0.52 states per eV and atom, with root-mean-square velocities of 9.21 and 2.31 × 10⁵ m/s. With one relaxation time, the current's spin polarisation is 63%, in favour of the majority spin."]}, "run_times": {"this_property": ["r²SCAN single point with band energies, 3 runs (5 atoms, 2,048 k-points, spin-polarised): from 29 s (bands at 537 k-points) to 79 s (bands at 181 k-points) on 4 vCPUs, summing to 3.0 min.", "BoltzTraP2, band interpolation and Boltzmann transport, 2 runs (5 atoms): 31 s (11 bands, 181 irreducible k-points) and 32 s (12 bands, 537 irreducible k-points) on 4 vCPUs (Intel Xeon).", "Together these used 16 vCPU-minutes."]}}